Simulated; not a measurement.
{"material": "amorphous Hf₂Si₂O₅N₂", "nominal_atomic_percent": {"Hf": 18.18, "N": 18.18, "O": 45.45, "Si": 18.18}, "how_its_cells_were_made": "The learned potential PET-MAD-S 1.6 cooled 6 melts of about 99 atoms (starting temperature 4000 to 4500 K) at 88 to 98 K/ps, with its pressure corrected to DFT's, to 45% of their starting temperature, and then to 300 K in a few ps. VASP, in r²SCAN+rVV10 without spin, then relaxed each glass's atoms and volume at 0 K. Springs kept the hot anions from pairing. So fast a quench leaves more disorder than a real glass has, and the composition may really crystallise or unmix.", "cell": "Number 3 of 6. One cell's values scatter about the glass's.", "atoms_in_the_cell": {"Hf": 18, "N": 18, "O": 45, "Si": 18}, "structure": {"method": "A learned potential's quench, last relaxed in r²SCAN+rVV10 by our DFT code.", "cubic_cell_side_angstrom": 10.903, "positions_angstrom": {"Hf": [[5.99, 3.56, 3.34], [9.81, 2.09, 6.7], [9.37, 4.1, 3.42], [9.96, 9.32, 4.29], [2.4, 7.8, 5.44], [0.86, 6.68, 2.8], [3.18, 5.22, 0.37], [7.04, 10.76, 3.58], [1.45, 4.06, 8.88], [4.6, 2.46, 8.54], [4.07, 5.87, 7.64], [2.81, 1.84, 0.09], [6.26, 4.2, 0.0], [1.24, 4.19, 5.62], [6.45, 7.29, 10.09], [10.21, 6.41, 6.57], [9.04, 4.44, 8.74], [1.73, 10.81, 5.66]], "N": [[2.29, 1.33, 2.03], [1.69, 9.61, 1.18], [1.98, 6.72, 0.98], [1.74, 3.65, 0.41], [0.94, 6.12, 5.23], [7.89, 9.07, 4.15], [7.52, 3.89, 1.62], [0.67, 1.21, 7.05], [8.43, 5.38, 7.03], [8.8, 2.44, 8.46], [6.77, 6.75, 5.32], [1.13, 0.63, 10.16], [2.49, 2.28, 8.83], [6.95, 0.23, 8.69], [9.95, 2.43, 1.94], [10.83, 4.23, 7.46], [0.73, 0.01, 3.62], [10.72, 4.95, 2.19]], "O": [[4.28, 3.38, 10.64], [10.4, 4.17, 10.33], [7.07, 9.15, 6.81], [10.43, 7.2, 8.38], [9.22, 8.04, 5.93], [9.25, 9.67, 8.26], [6.43, 2.67, 9.56], [7.5, 5.27, 9.86], [2.07, 3.54, 3.89], [3.45, 10.07, 3.11], [4.37, 1.3, 6.97], [4.58, 9.66, 8.27], [5.88, 10.04, 2.2], [0.68, 9.09, 5.62], [10.3, 10.83, 1.22], [7.53, 4.09, 4.62], [8.35, 7.79, 9.88], [8.6, 0.47, 6.42], [2.83, 5.5, 9.36], [2.8, 8.57, 9.93], [5.69, 0.2, 4.93], [10.47, 8.1, 2.91], [2.81, 7.68, 7.55], [3.21, 9.61, 5.67], [9.25, 5.78, 4.59], [4.11, 6.46, 5.6], [8.1, 1.48, 0.09], [5.34, 2.77, 5.01], [4.11, 8.33, 1.26], [4.27, 2.94, 2.52], [5.09, 4.22, 7.9], [2.45, 7.59, 3.53], [10.29, 3.12, 4.94], [2.11, 10.29, 7.95], [4.56, 0.71, 10.02], [5.46, 6.96, 8.5], [3.21, 1.36, 4.63], [5.98, 9.19, 10.37], [9.18, 0.29, 3.54], [5.09, 8.08, 3.74], [5.21, 5.88, 0.3], [2.54, 4.46, 7.08], [5.31, 5.42, 3.44], [10.72, 9.02, 10.25], [7.26, 1.73, 2.7]], "Si": [[5.3, 6.66, 4.46], [8.21, 2.31, 1.47], [2.93, 2.35, 3.24], [7.6, 8.25, 5.56], [7.96, 10.33, 7.51], [0.1, 3.84, 0.95], [2.06, 10.62, 2.49], [7.67, 1.62, 9.4], [7.86, 5.45, 5.48], [4.71, 1.36, 5.41], [5.5, 10.38, 9.41], [9.67, 8.4, 9.2], [0.47, 10.25, 0.15], [1.51, 0.86, 8.52], [10.41, 0.8, 2.59], [4.63, 9.1, 2.58], [3.1, 9.03, 8.42], [2.61, 8.27, 0.62]]}}, "density": {"method": "The volume that VASP's r²SCAN+rVV10 gave after the learned potential's quench.", "known_error": "It was 4% from the measured density (root mean square) in 45 oxide glasses and dense films.", "g_per_cm3": 6.01}, "thermal_conductivity": {"method": "Calculated by the harmonic theory of Allen and Feldman, in r²SCAN+rVV10 without spin, by our plane-wave PAW DFT code. That relaxed the cell's atoms again at its volume, to 0.003 eV/Å, and found its force constants by perturbation theory, at 500 eV and Γ. They were interpolated to 4×4×4 wavevectors, with the long-ranged forces of the Born charges. A mode's diffusivity sums its couplings to the others by the heat flux, and we gave that sum's delta function a Gaussian's standard deviation of 1.4 meV, which is four spacings of the lower half of the modes. The modes have Bose–Einstein statistics, and the structure is frozen at every temperature. Anharmonicity, the long free paths of sound waves, any electrons' heat and a film's interfaces are left out.", "known_error": "It usually reads low, and it failed its check on films. For about 55 bulk oxide glasses at room temperature, it gave a median 0.8 of the measured value, and 0.65 to 1.1 for eight in ten. About a quarter of those were measured as diffusivities, which we multiplied by our own heat capacities. For 19 oxide and nitride films the median was 0.8 too, but that range was 0.5 to 1.6, and it predicted the changes between one laboratory's films no better than assuming none. In–Zn and In–Ga–Zn oxides read 0.45 to 0.75, and no oxide of Hf or Zr could be checked. Other temperatures are nearly unchecked, and the cold values can be much lower still, as Si₃N₄'s was at 100 K.", "at_300_k_w_per_m_k": 0.611, "along_x_y_and_z_at_300_k_w_per_m_k": [0.635, 0.594, 0.603], "by_temperature_w_per_m_k": {"100 K": 0.3, "150 K": 0.409, "200 K": 0.494, "250 K": 0.56, "300 K": 0.611, "400 K": 0.682, "500 K": 0.726, "600 K": 0.755}}, "dielectric_response": {"method": "Perturbation theory in r²SCAN+rVV10 by our DFT code, on a shifted 2×2×2 mesh, with the ions' part from the harmonic modes at Γ. One soft mode can dominate that part in a cell.", "known_error": "These weren't themselves checked against measurements. In 356 oxide cells both constants were a median 2% above those of a method in VASP, whose static constant erred by about 25% against measured oxides. That one was 1.6 to 1.8 times too high for five of nine films with much La or Zr, and only 0.4 to 0.6 of the four highest measured constants, those of Nb₂O₅, SrTa₂O₆, LaLuO₃ and a bismuth borate.", "electronic_dielectric_constant": 3.77, "static_dielectric_constant": 10.7, "mean_born_charges_e": {"Hf": 4.49, "N": -2.6, "O": -2.16, "Si": 3.5}}, "run_times": ["r²SCAN+rVV10 relaxation, perturbation theory with a field and Allen–Feldman sums in our DFT code (99 atoms): 530 s on 16 vCPUs (AMD EPYC)."]}